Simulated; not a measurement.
{"formula": "La4Rh", "space_group": "I4_1/amd", "property": "a calculation that gave no result", "of": {"calculation": "the spins' linear response", "settings": {"transition": "Curie", "functional": "r2SCAN"}}, "method": {"name": "the spins' linear response, for the crystal as relaxed in r²SCAN", "program": "dft"}, "caution": "The crystal's structure or ground state is in some doubt; see the notes after the results.", "structure": {"origin_choice": 2, "cell": {"a": 8.901, "c": 8.823}, "sites": [["La", "16h", 0, 0.046, 0.2096], ["Rh", "4a", 0, 0.75, 0.125]], "relaxed_in": "r²SCAN", "starting_structure": "a calculated one, made by putting other elements into a structure from the Materials Project or the Crystallography Open Database and relaxing it with the learned potential PET-OMat"}, "ground_state": {"method": "r²SCAN", "program": "dft", "energy_above_hull_meV_per_atom": 0, "magnetic_order": "ferromagnetic", "kind_of_order_is_decided_in_this_method": false}, "notes_on_the_results": {"notes": ["The calculation in r²SCAN gave no ordering temperature. The response couldn't be completed, as happens where a moment dies on the finer mesh or the state is unstable, so there are no values.", "The remaining notes are on the crystal's structure and ground state.", "The magnetic order is undecided, since a rougher run with opposed spins, which are slight within the atomic spheres, ended near or below parallel spins and wasn't followed up. DFT often gives a metal weak moments that the real one lacks, so this one's may not be real."]}, "run_times": {"this_calculation": ["r²SCAN single point (10 atoms, 45 k-points, spin-polarised, light settings): 20 s on 4 vCPUs (AMD EPYC).", "r²SCAN single point with exchange couplings, stopped by an error (10 atoms, 256 k-points, spin-polarised): 14 min on 16 vCPUs (AMD EPYC).", "Together these used 3.9 vCPU-hours."]}}